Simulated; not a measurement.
{"formula": "BiAsSe3", "space_group": "R3m", "property": "large polarons", "method": {"name": "r²SCAN+rVV10, by Fröhlich's model and Feynman's solution of it, from the band masses, the Born charges and the vibrations at Γ, with the response to a field in r²SCAN", "program": "dft", "known_error": "In our tests on six simple semiconductors and halides, the electrons' coupling lay within 20% of the value that follows from measurements in five (listed by Devreese, arXiv:cond-mat/0004497) and was half of it in CuCl (whose measured phonon we took from memory), and holes, edges of d or f bands and compounds of Pb, Bi or Po weren't tested."}, "notes": ["Spin–orbit coupling is left out. Where an edge is made of the levels of Bi or As or Se, other than s levels, it can change that carrier's mass severalfold, and the other values change with the mass.", "Masses are in electron masses, at the polar phonons' energy from each band edge, and α is the Fröhlich coupling. The model leaves out short-range forces, which can trap a carrier whatever its α.", "Here k is in the reciprocal vectors of the cell that is given.", "The remaining notes are on the crystal's structure and ground state.", "The ground state's two gaps alone don't show whether spin–orbit coupling has inverted the bands.", "Without spin–orbit coupling, the gap in r²SCAN+rVV10 of a compound of Pb, Bi or Po can be far wider than the real one, as it is in PbTe and Bi₂Te₃.", "With spin–orbit coupling a gap in r²SCAN+rVV10 is usually too narrow, unless the bands are inverted, so it needn't be nearer the real one than the gap without."], "caution": "Some of these results are doubtful; see the notes after them.", "structure": {"cell": {"a": 3.954, "c": 28.77}, "sites": [["Bi", "3a", 0, 0, 0], ["As", "3a", 0, 0, 0.2044], ["Se", "3a", 0, 0, 0.3912], ["Se", "3a", 0, 0, 0.5966], ["Se", "3a", 0, 0, 0.8237]], "relaxed_in": "r²SCAN+rVV10", "starting_structure": "a calculated one, made by putting other elements into a structure from the Materials Project or the Crystallography Open Database and relaxing it with the learned potential PET-OMat"}, "values": {"electron_frohlich_coupling": 0.596, "electron_polaron_binding_meV": 11, "electron_polaron_mass_m_e": 0.23, "hole_frohlich_coupling": null, "hole_polaron_binding_meV": null, "hole_polaron_mass_m_e": null, "mean_longitudinal_polar_phonon_meV": 18}, "ground_state": {"method": "r²SCAN+rVV10", "program": "dft", "energy_above_hull_meV_per_atom": 53, "magnetic_order": "none"}, "notes_on_the_results": {"notes": ["ε∞ is 21.10 and ε₀ is 402, and 1/ε∞ − 1/ε₀, as a mean over directions, is 0.0445. The longitudinal polar modes that screen most lie between 12 and 24 meV.", "Electrons, at Γ: the conductivity mass is 0.21, and α uses ⟨√m⟩² = 0.22. Summed over the polar modes, α is 0.60, and with a mean phonon of 18 meV the length √(ħ/2mω) is 31.3 Å. The polaron is bound by 10.6 meV, and its mass is 0.23.", "Holes, at Γ: the conductivity mass is 0.70, and α uses ⟨√m⟩² = 0.74. Summed over the polar modes, α is 1.05, and with a mean phonon of 19 meV the length √(ħ/2mω) is 16.6 Å. The polaron is bound by 19.6 meV, and its mass is 0.86. With the band's anisotropy, the coupling is taken to add to the polaron's mass as α = 1.16 would in a round band. None of these numbers for the holes counts as a value, since in r²SCAN+rVV10 another valley at a point near k = (0, 0.1, 1.11), or a flat stretch of the band, lies within 0.05 eV of their edge, and the model leaves that out.", "With so narrow a calculated gap, ε∞ and a light band's mass can be far off, and the polarons' values with them.", "Spin–orbit coupling may invert the bands, and these values, which leave it out, could then be far off."]}, "run_times": {"this_property": ["r²SCAN+rVV10 finite-difference Γ-point phonons with their ground state, 2 runs (5 atoms): 36 s (392 k-points) and 1.9 min (1,350 k-points) on 16 vCPUs (AMD EPYC).", "r²SCAN DFPT permittivity and Born charges with their ground state (5 atoms, 392 k-points, 2,646-point k-mesh for the density and further k-points of its own for the field's response): 3.1 min on 4 vCPUs (Intel Xeon 6975P-C).", "r²SCAN+rVV10 single point with band energies, 3 runs (5 atoms, 242 k-points): from 10 s (bands at 12 k-points) to 12 s (bands at 56 k-points) on 4 vCPUs (AMD EPYC), summing to 32 s.", "Together these used 55 vCPU-minutes."]}}